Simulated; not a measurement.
{"formula": "Sc4NS", "space_group": "C2/m", "property": "magnetic ground state among collinear orders", "method": {"name": "r²SCAN", "program": "dft", "known_error": "On metals with no moment on V to Ni or in an f shell in our tests, it told rightly whether a magnet has a net moment or is an antiferromagnet in 4 of 7, gave moments to 7 of 18 that have no magnetic order, and made weak magnets' moments several times too large. Its competing phases and elements may have used any of our builds. Put on one zero, their energies agreed within 0.13 meV per atom in nine of ten, but about one magnetic run in fifty ended in another state."}, "notes": ["The moments are spins alone, and a site's is that within a sphere whose radius is about 0.4 of its atom's shortest bond.", "A label such as Sc1 counts that element's sites, in the structure's order."], "caution": "Some of these results are doubtful; see the notes after them.", "values": {"magnetic_order": "antiferromagnetic", "kind_of_order_is_decided_in_this_method": true, "net_moment_μB_per_formula_unit": 0.0, "site_moments_μB": {"Sc1": [0.13, -0.13], "Sc2": [0.08, -0.08]}, "list_of_orders": [{"order": "the ground state's order", "energy_meV_per_magnetic_atom": -5.2}, {"order": "no moments", "energy_meV_per_magnetic_atom": 0}]}, "structure": {"cell": {"a": 11.021, "b": 3.383, "c": 6.027, "beta": 100.27}, "sites": [["Sc", "4i", 0.125, 0, 0.3353], ["Sc", "4i", 0.384, 0, 0.1019], ["N", "2a", 0, 0, 0], ["S", "2d", 0, 0.5, 0.5]], "relaxed_in": "r²SCAN", "starting_structure": "a calculated one from the Alexandria database"}, "ground_state": {"method": "r²SCAN", "program": "dft", "energy_above_hull_meV_per_atom": 85}, "notes_on_the_results": {"notes": ["By their coarse meshes of k-points, the list's energies can be several meV off.", "Spins are opposed in all of the Sc2–Sc2 pairs at 3.03 Å and in none of the Sc1–Sc2 pairs at 3.12 Å. The spins form alternating (100) layers, 2.6 to 2.8 Å apart. The pairs that N or S bridges at over 140° are Sc–N–Sc at 4.47 Å (180°) and 4.54 Å (180°), all opposed; and Sc–S–Sc at 4.99 Å (180°) and 5.02 Å (180°), all opposed. Only some starts reach its moments, and DFT often gives such a metal moments that the real one lacks, so this one's may not be real.", "This is the lowest state found from eight collinear starts. The list's distances and energies, per Sc, are from rougher runs with fewer k-points, on the structure relaxed from parallel spins. With the two compared states relaxed and with the full k-points, this state lies 5.7 meV per Sc below the state without moments."]}}